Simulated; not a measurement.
{"formula": "Ca4Mg3FeSi8O24", "space_group": "P1", "property": "band gap and magnetic moments under pressure", "method": {"name": "r²SCAN+U (U = 2.5 eV on Fe), from cells of slightly less and more volume with the shape and atoms relaxed, at 0 K", "program": "dft", "known_error": "In our tests of r²SCAN on nine mostly stiff crystals without moments, the gap's dE/d ln V was on average 1.0 eV from the measured one and its dE/dP 7 meV per GPa, though a soft crystal's error per GPa can be many times that, and those tests say nothing of a magnet's slopes."}, "notes": ["The remaining notes are on the crystal's structure and ground state.", "In our tests on oxides, the gap in r²SCAN with a U missed measured ones by 0.5 eV on average, and was about as often too wide as too narrow.", "r²SCAN+U can choose the wrong magnetic order, or give one to a crystal that really has none."], "caution": "Some of these results are doubtful; see the notes after them.", "structure": {"cell": {"a": 5.262, "b": 6.609, "c": 13.271, "alpha": 90.67, "beta": 101.31, "gamma": 101.54}, "sites": [["Ca", "1a", 0, 0, 0], ["Ca", "1a", 0.1991, 0.3969, 0.7018], ["Ca", "1a", 0.4931, 0.9942, 0.5006], ["Ca", "1a", 0.7003, 0.3942, 0.1991], ["Mg", "1a", 0.3057, 0.6054, 0.3041], ["Mg", "1a", 0.3957, 0.7893, 0.8969], ["Mg", "1a", 0.8039, 0.6058, 0.8061], ["Fe", "1a", 0.8954, 0.7893, 0.3967], ["Si", "1a", 0.0589, 0.5053, 0.0408], ["Si", "1a", 0.1409, 0.8908, 0.6637], ["Si", "1a", 0.2375, 0.0771, 0.2523], ["Si", "1a", 0.4658, 0.3181, 0.9474], ["Si", "1a", 0.5558, 0.5023, 0.5421], ["Si", "1a", 0.6418, 0.8888, 0.1587], ["Si", "1a", 0.7332, 0.0778, 0.7551], ["Si", "1a", 0.9647, 0.3175, 0.4483], ["O", "1a", 0.0595, 0.6703, 0.9532], ["O", "1a", 0.0836, 0.585, 0.1565], ["O", "1a", 0.1179, 0.8053, 0.5492], ["O", "1a", 0.1407, 0.7263, 0.7515], ["O", "1a", 0.2405, 0.9024, 0.3348], ["O", "1a", 0.2668, 0.3268, 0.5185], ["O", "1a", 0.288, 0.3658, 0.0347], ["O", "1a", 0.3357, 0.0861, 0.9069], ["O", "1a", 0.3648, 0.3095, 0.293], ["O", "1a", 0.4153, 0.031, 0.1649], ["O", "1a", 0.4285, 0.0674, 0.6865], ["O", "1a", 0.4715, 0.4941, 0.8652], ["O", "1a", 0.5476, 0.6654, 0.4538], ["O", "1a", 0.5857, 0.5822, 0.658], ["O", "1a", 0.6164, 0.8106, 0.0429], ["O", "1a", 0.6354, 0.72, 0.2443], ["O", "1a", 0.7277, 0.9008, 0.8368], ["O", "1a", 0.7703, 0.3295, 0.0168], ["O", "1a", 0.7841, 0.3634, 0.5342], ["O", "1a", 0.8353, 0.0849, 0.4076], ["O", "1a", 0.8652, 0.3095, 0.7959], ["O", "1a", 0.9105, 0.0299, 0.6677], ["O", "1a", 0.9316, 0.0628, 0.184], ["O", "1a", 0.9707, 0.4906, 0.3643]], "relaxed_in": "r²SCAN+U (U = 2.5 eV on Fe)", "starting_structure": "a calculated one from the Materials Project"}, "values": {"gap_slope_with_pressure_meV_per_GPa": null, "gap_slope_with_log_volume_eV": null, "least_direct_gap_slope_with_log_volume_eV": null, "log_moment_slope_with_log_volume": -0.01, "hydrostatic_bulk_modulus_GPa": 111}, "ground_state": {"method": "r²SCAN+U", "program": "dft", "energy_above_hull_meV_per_atom": 0, "band_gap_eV": 3.45, "magnetic_order": "ferromagnetic", "kind_of_order_is_decided_in_this_method": false}, "notes_on_the_results": {"notes": ["With 2% less and more volume (steps of 0.02 in ln V), and the shape and atoms relaxed, in the same magnetic order, the pressure changes by +2.37 and −2.09 GPa, which is a bulk modulus of 111 GPa. Each 1% of volume changes a by 0.35%, b by 0.35% and c by 0.28%, and the angles too.", "The r²SCAN+U gap changes by −20 meV when squeezed and by −27 meV when stretched. Those make no single slope, as the bottom of the conduction bands moves to another k-point when stretched. The squeezed side alone gives a dE/d ln V of 1.02 eV and the stretched side −1.33, and neither counts as a result.", "The least direct gap is given no slope, since the cell folds the bands of a smaller one.", "The integral of the spin density's size, which is 0.10 μB per atom, changes by +0.02% when squeezed and by −0.02% when stretched, so d ln m/d ln V is −0.01. The net moment doesn't change.", "The remaining notes are on the crystal's structure and ground state.", "The magnetic order is undecided, since the lowest states are too close to rank with confidence."]}, "run_times": {"this_property": ["r²SCAN+U relaxation in a fixed cell, 11 runs (40 atoms, 96 k-points, spin-polarised): from 5.2 min (4 steps) to 13 min (8 steps) on 16 vCPUs (AMD EPYC), summing to 96 min.", "r²SCAN+U single point with band energies, 3 runs (40 atoms, 96 k-points, spin-polarised): from 3.0 min (bands at 40 k-points) to 3.1 min (bands at 68 k-points) on 16 vCPUs (AMD EPYC), summing to 9.0 min.", "Together these used 28 vCPU-hours."]}}